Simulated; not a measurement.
{"formula": "Nb2V3Cr", "space_group": "R-3m", "property": "surface energy and work function", "of": {"face": "(1 0 -1 1)", "terminations": ["V2Cr, with Nb at 1.54 Å beneath it as cut", "Nb, with V at 0.52 Å beneath it as cut"]}, "method": {"name": "r²SCAN on a slab", "program": "dft", "known_error": "In our r²SCAN tests, work functions were 0.2 eV too low on average and up to 0.7 (37 faces of 16 crystals), and five elements' mean surface energies within 21% of measurement; compounds' are untested."}, "notes": ["The slab has no spin, so any moment that Cr would take up at the face is left out.", "The surface stress is rough: in our test on one face of a metal, it went from 0.8 to 1.9 N/m with the mesh and the thickness.", "The slab's two sides differ, so its energy and stress are their means, and any pair of numbers is in the order of the terminations.", "The slab is bare and stoichiometric. A learned potential (PET-OMat) chose its cut and starting positions, from which r²SCAN relaxed it, with its middle held. A reconstruction may have been missed, and no other thickness was tried."], "values": {"mean_surface_energy_J_per_m2": 3.03, "work_function_eV": [4.64, 3.8], "mean_tensile_surface_stress_averaged_over_directions_N_per_m": 2.7, "outer_atoms_move_out_from_slab_middle_A": [{"V": -0.05, "Cr": -0.22}, {"Nb": -0.18}]}, "structure": {"cell": {"a": 5.054, "c": 12.02}, "sites": [["Nb", "6c", 0, 0, 0.375], ["V", "9d", 0.5, 0, 0.5], ["Cr", "3a", 0, 0, 0]], "relaxed_in": "r²SCAN", "starting_structure": "a calculated one from the Alexandria database", "slab": {"atoms": 24, "thickness_A": 16.5, "surface_cell": {"a": 4.96, "b": 4.96, "gamma": 118.7}}}, "ground_state": {"method": "r²SCAN", "program": "dft", "energy_above_hull_meV_per_atom": 0, "magnetic_order": "none"}, "notes_on_the_results": {"notes": ["The cut breaks 27.8 Nb–V (2.90 to 2.94 Å), 13.9 Nb–Cr (2.96 Å), 9.3 V–V (2.53 Å), 4.6 Nb–Nb (3.09 Å) and 4.6 V–Cr (2.48 Å) bonds per nm², for the two new faces together."]}, "run_times": {"this_property": ["The learned potential PET-OMat, first guess at the structure, which DFT may not use (6 atoms): 10 s on 4 vCPUs (AMD EPYC).", "The learned potential PET-OMat, screening and relaxations of candidate slabs, 4 runs (at most 112 atoms): from 50 s (1 face) to 4.0 min (12 faces) on 16 vCPUs (AMD EPYC), summing to 6.8 min.", "r²SCAN relaxation in a fixed cell, 4 runs (cell with vacuum): from 48 s (24 atoms, 64 k-points, 5 steps) to 4.9 min (48 atoms, 32 k-points, 10 steps) on 16 vCPUs (Intel Xeon), summing to 9.1 min.", "r²SCAN single point, 5 runs: from 58 s (24 atoms, 121 k-points, cell with vacuum) to 3.0 min (48 atoms, 66 k-points, cell with vacuum) on 16 vCPUs (Intel Xeon), summing to 8.1 min.", "r²SCAN single point, 3 runs (6 atoms): from 66 s (1,936 k-points) to 2.4 min (2,299 k-points) on 4 vCPUs (Intel Xeon), summing to 4.6 min.", "Together these used 6.7 vCPU-hours.", "These runs were for 4 cuts of its faces together."]}}